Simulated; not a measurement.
{"formula": "BP", "space_group": "F-43m", "property": "the elastic constants, and the bulk, shear and Young's moduli, in HSE06+D3", "method": {"name": "small strains in HSE06, starting from the crystal as relaxed in HSE06+D3", "program": "dft", "run_in": "HSE06+D3", "as_run": ["The DFT code strained the relaxed crystal in HSE06+D3. Its stresses are corrected for a coarse k-mesh by runs of r²SCAN+rVV10."], "in_general": "The crystal is relaxed in HSE06, with D3 dispersion if its ground state is in HSE06+D3 or has layers, chains or molecules, and strained slightly along each independent direction, in its magnetic order. Each cell's atoms are relaxed on a coarse k-mesh, and r²SCAN's change of stress on a fine one corrects for that, except in magnetic, correlated or nearly gapless insulators. The moduli are Hill's means at 0 K. The DFT code relaxes the crystal and each strained cell's atoms, and gives the stresses. Our own scripts combine them and fit the constants."}, "notes": ["The DFT code strained the relaxed crystal in HSE06+D3. Its stresses are corrected for a coarse k-mesh by runs of r²SCAN+rVV10."], "values": {"bulk_modulus_in_HSE06+D3_in_GPa": 182, "shear_modulus_in_HSE06+D3_in_GPa": 182, "Young's_modulus_in_HSE06+D3_in_GPa": 409}, "structure": {"cell": {"a": 4.485}, "sites": [["B", "4a", 0, 0, 0], ["P", "4c", 0.25, 0.25, 0.25]], "relaxed_in": "HSE06+D3", "starting_structure": "a measured one from the Crystallography Open Database"}, "notes_on_the_results": {"notes": ["Elastic constants in GPa (atoms relaxed under strains of about 1%): C₁₁ = 378, C₁₂ = 83.7, C₄₄ = 209.", "A polycrystal, by Hill's mean: bulk modulus 182 GPa, shear modulus 182 GPa, Young's modulus 409 GPa, Poisson's ratio 0.13.", "Held at the hybrid's lattice and not its own, and with its atoms relaxed, r²SCAN+rVV10 gives a bulk modulus of 192 GPa and a shear modulus of 182 GPa."]}, "run_times": {"this_calculation": ["r²SCAN+rVV10 relaxation in a fixed cell for the elastic constants, 3 runs (2 atoms, 9×9×9 k-mesh): from 3 s (1 step) to 8 s (3 steps) on 4 vCPUs (Intel Xeon), summing to 19 s.", "HSE06+D3 relaxation in a fixed cell for the elastic constants, 2 runs (2 atoms, 6×6×6 k-mesh, 1 step): 8 to 9 s each on 16 vCPUs (Intel Xeon).", "r²SCAN+rVV10 single point for the elastic constants, 4 runs (2 atoms): from 2 s to 3 s (both of those: 6×6×6 k-mesh) on 4 vCPUs (Intel Xeon), summing to 9 s.", "Together these used 6.4 vCPU-minutes."]}}